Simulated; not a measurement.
{"formula": "Bi2O3", "space_group": "P2_1/c", "property": "barrier to an ion's migration", "of": {"ion": "O", "charge": -2, "mechanism": "vacancy", "path": "the easiest"}, "method": {"name": "HSE06 in a supercell, on paths from nudged elastic bands in the learned potential PET-MAD", "program": "The DFT code, with UPET 0.3.1 and ASE 3.30 for the paths", "known_error": "In our tests on 21 barriers of charged defects in insulators, nearly all of them vacancies, HSE06 missed the measured one by 0.16 eV on average and was too low in 17, where r²SCAN missed by 0.13 eV."}, "notes": ["The barrier is the least energy, above the lowest form of one isolated vacancy, at which the hops that were found join into an endless path. The energy to make the vacancy, its binding to other defects, and zero-point motion are left out.", "The supercell has 80 atoms and repeats every 11.1 Å, with the crystal's lattice held. The vacancy is made by removing O²⁻, against a uniform background charge, so no polaron goes with it. The lattice is r²SCAN's, and HSE06's own could give another barrier. The potential has no notion of charge, so its own energies may be those of another charge.", "The potential's own values come from structures that the learned potential PET-MAD relaxed and DFT didn't. The potential was trained on r²SCAN, and has no notion of charge.", "HSE06 samples the supercell's whole zone with one special k-point.", "An element's sites are numbered in the order in which the structure lists them.", "Fixed settings of the search for hops, unless a run says otherwise: BFGS relaxes the defect's forms to 0.015 eV/Å or for 150 steps, whichever comes first. A band starts with 5 to 9 images between its ends, and has springs of 1 eV/Å² and the improved tangent. FIRE moves it to 0.3 eV/Å or for 25 steps, and then, with its top image climbing and looser limits for the others, to 0.04 eV/Å or for 80 steps. A band that passes a resting place is split there. A top image that hasn't settled is then moved on its own, by BFGS. A hop is given up if its ends relax to other places, if over 0.12 eV/Å is left on its top image, or if an atom jumps over 2.2 Å between images. In a larger cell BFGS relaxes each form and saddle to 0.01 eV/Å or for 110 steps, with a saddle kept from moving along its band. Any band still running 120 minutes into the search is stopped, and so is any relaxation at 180 minutes.", "Fixed settings of DFT's correction of a hop: it takes up to 10 quasi-Newton steps, which start from the potential's force constants and move no atom over 0.2 Å. They end once the next is predicted to change the energy by under 0.02 eV, or 0.06 after the last that is allowed, and that change is added. A saddle whose first forces reach 0.15 eV/Å (rms) is also tested by a step off it, if any step is left. HSE06 takes its own such steps after the semilocal functional's, from that one's geometry and force constants wherever it has settled the cell.", "The values leave out spin–orbit coupling.", "The remaining notes are on the crystal's structure and ground state.", "With spin–orbit coupling a gap in r²SCAN is usually too narrow, so it needn't be nearer the real one than the gap without."], "caution": "Some of these results are doubtful; see the notes after them.", "values": {"barrier_eV": 0.9, "path_crosses_the_crystal": "along [1 0 −1]", "hops_calculated_in_DFT": [{"between": "O3 and O1", "length_Å": 2.9, "saddle_above_the_lowest_form_eV": 0.65}, {"between": "O1 and O1", "length_Å": 2.82, "saddle_above_the_lowest_form_eV": 0.73}, {"between": "O3 and O2", "length_Å": 3.22, "saddle_above_the_lowest_form_eV": 0.9}, {"between": "O3 and O2", "length_Å": 3.15, "direction": "along ⟨021⟩", "saddle_above_the_lowest_form_eV": 1.12}], "energy_above_the_lowest_form_eV": {"O3": 0.0, "O2": 0.3}, "neighbours_of_the_moving_ion": {"at_the_limiting_saddle": "1 Bi at 2.05 Å, 2 more Bi at 2.56 to 2.64 Å and 3 O at 2.72 to 3.12 Å", "nearest_other_atom_there": "Bi at 3.01 Å", "nearest_Bi_there_had_they_not_moved": "1.89 Å", "nearest_Bi_when_it_is_on_its_lattice_site": "3 at 2.15 to 2.43 Å"}, "by_the_learned_potential_alone": {"barrier_without_size_correction_eV": 0.9, "energies_along_the_limiting_hop_without_size_correction_eV": [0.0, 0.13, 0.42, 0.73, 0.9, 0.76, 0.5, 0.27, 0.34, 0.49, 0.44, 0.41], "limiting_hop_bows_by_Å": 0.5}}, "structure": {"cell": {"a": 5.869, "b": 8.224, "c": 7.514, "beta": 112.92}, "sites": [["Bi", "4e", 0.0239, 0.1822, 0.3624], ["Bi", "4e", 0.4588, 0.5418, 0.723], ["O", "4e", 0.2321, 0.5287, 0.991], ["O", "4e", 0.265, 0.5478, 0.373], ["O", "4e", 0.2771, 0.1964, 0.2086]], "relaxed_in": "r²SCAN", "starting_structure": "a measured one from the Crystallography Open Database"}, "ground_state": {"method": "r²SCAN", "program": "dft", "energy_above_hull_meV_per_atom": 0, "magnetic_order": "none"}, "notes_on_the_results": {"notes": ["As the potential relaxes it in this supercell, without DFT, the vacancy is lowest at O3. It is 0.25 eV higher at O2 and 0.42 eV higher at O1.", "The path also needs 1 other kind of hop, with a lower saddle, which this calculation left to the potential.", "The barrier isn't corrected for the strain between the defect and its periodic copies, which is often worth 0.1 eV. The potential's correction, from a cell of 320 atoms (16.4 Å), wasn't applied, since its energies, on structures that it relaxed and DFT didn't, shift there against each other by up to 0.15 eV, which for an anion's vacancy may come from a change of its charge in the potential, and not from strain. By a sum over point charges, the charge's interaction with its copies makes the barrier too high by about 0.4 eV divided by the static permittivity, which wasn't calculated.", "In the potential, and before any correction for the cell's size, the limiting hop has a resting place on the way, 0.64 eV below the saddle.", "For comparison, r²SCAN by the DFT code puts the limiting saddle 0.86 eV above the same form of the vacancy, in the same supercell, where HSE06 has 0.90.", "On the vacancy as r²SCAN had relaxed it, HSE06 found forces of 0.26 eV/Å (rms), and took 1 step, which moved atoms by up to 0.04 Å. On the saddle as r²SCAN had relaxed it, HSE06 found forces of 0.26 eV/Å (rms), and took 1 step, which moved atoms by up to 0.07 Å.", "HSE06's barrier was sought only for the easiest path. In the semilocal functional, the easiest path takes 0.86 eV, and joining hops into one network in all three directions takes 1.04 eV, by a calculation that rests partly on structures which only the potential relaxed.", "In the supercell the potential has 0.90 eV for the saddle that limits its own easiest path, and on the same structures, with no atom moved, a second potential, PET-OMat, has 0.65 eV.", "The search follows a limited number of forms and hops, and can miss a lower path. Of 18 candidate hops, 9 were followed to a saddle.", "The remaining notes are on the crystal's structure and ground state.", "Without spin–orbit coupling, a wide gap in r²SCAN of an oxide of Bi is typically within about 10% of the measured edge of absorption."]}, "run_times": {"this_property": ["HSE06 single point, 17 runs: from 17 s (20 atoms, 20 k-points) to 97 s (79 atoms, 1 k-point, charged cell) on 16 vCPUs (AMD EPYC), summing to 22 min.", "r²SCAN single point, 13 runs: from 8 s (20 atoms, 20 k-points) to 33 s (79 atoms, 1 k-point, charged cell) on 4 vCPUs (AMD EPYC), summing to 6.2 min.", "The learned potential PET-MAD, relaxations and nudged elastic bands for a vacancy's hops (79 atoms, at least 9 paths, minima and saddles relaxed again with 319 atoms): 8.2 min on 16 vCPUs (Intel Xeon).", "The learned potential PET-MAD, finite-difference Hessian to precondition DFT's steps, 6 runs (79 atoms): 49 to 59 s each on 4 vCPUs (AMD EPYC), summing to 5.6 min.", "Together these used 8.8 vCPU-hours."]}}